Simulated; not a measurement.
{"material": "amorphous Ge₄₇Sb₂₁Te₃₂", "family": "selector and phase-change alloys", "design": {"base": "Ge", "second": "Te", "second_percent": 32, "third": "Sb", "third_percent": 21, "fourth": null, "fourth_percent": 0}, "nominal_atomic_percent": {"Ge": 47.0, "Sb": 21.0, "Te": 32.0}, "method": "One cell of this glass, which learned potentials quenched from the melt and DFT then relaxed. One cell's values scatter about the glass's. The melts were cooled under a load, which was chosen to bring six trial glasses near their measured densities. So fast a quench leaves more disorder than a real glass has, and the composition may really crystallise or unmix. The cells were relaxed in r²SCAN+rVV10 at one k-point, without spin, first by VASP and then more tightly by our DFT code, which moved this cell's atoms by up to 1.02 Å. The density, the neighbours, the spectrum and HSE06's levels are our DFT code's, of the cells as it left them. The moduli, the formation energy and any dielectric constant are VASP's, of the cells as VASP had left them. A cell counts as relaxed if no force is over 0.15 eV/Å. A learned potential proposes how the ions follow a strain or a field, and directions in which it slides are pinned. That can leave one cell's modulus a fifth too high. The moduli are Voigt's averages, an upper bound. Neighbours are counted within 0.4 Å of the sum of their covalent radii but not across four-membered rings, and their means are over the atoms. The mean bond length averages each kind of bond's median. The formation energy is from the elements' crystals and molecules, whose runs had their own cutoff and k-meshes, with no correction. The electrons' responses are plain r²SCAN's. The spectrum is our DFT code's, of independent electrons on a 2×2×2 mesh, with the empty bands raised by HSE06's shift. Tauc's line is fitted where α is 100,000 to 400,000 per cm. The index is at 1550 nm, from that spectrum alone. The index leaves out the defects' absorption, below the Tauc gap or under 0.25 eV in r²SCAN. A nearly gapless cell's index can be a fifth from the others'. In plain r²SCAN this cell's gap is 0.43 eV at Γ, but 0.25 eV on the spectrum's mesh, so a gap at Γ overstates its band gap.", "check_against_measurements": {"summary": "Against measurements on chalcogenide films and glasses, this method's mean error, and its root-mean-square error in a change, were: density 3% low and 4% (32 cases, and 1 with no value); Young's modulus 14% low and 20% (32 cases); index 7% high and 11% (18 cases); dielectric constant κ 4% high and 24% (8 cases, and 2 with no value); Tauc gap 22% low and 29% (27 cases). Over amorphous materials of all sorts, they were 1% high and 2% for 50 bond lengths, and 1% high and 13% for 53 coordination numbers. Between like materials the Tauc gap did no better than predicting no change. There were too few cases to judge dielectric constant κ. No formation energy or thermal conductivity was compared. The check didn't have our DFT code's relaxation, spectra and levels, so the errors with those are untested.", "properties": {"density": {"bar": "met", "least_change_taken_as_resolved": "10%"}, "Young's modulus": {"bar": "missed, with an error in a change of 20%, against a bar of 13% and 44% for predicting no change", "least_change_taken_as_resolved": "22%"}, "refractive index": {"bar": "missed, with an error in a change of 11%, against a bar of 3.5% and 22% for predicting no change", "least_change_taken_as_resolved": "13%"}, "mean bond length": {"bar": "missed, with an error in a change of 2.7% among films, against a bar of 2% and 22% for predicting no change", "least_change_taken_as_resolved": "4%"}, "mean coordination number": {"bar": "missed, with an error in a change of 13% (15% among films), against a bar of 10% and 69% for predicting no change", "least_change_taken_as_resolved": "17%"}}, "failed": {"Tauc gap, between like materials": "an error in a change of 29%, against a bar of 9% and 24% for predicting no change"}}, "atoms_in_the_cell": {"Ge": 48, "Sb": 22, "Te": 33}, "density_g_per_cm3": 5.6, "youngs_modulus_gpa": null, "mean_coordination": 3.204, "mean_bond_length_angstrom": 2.669, "formation_energy_ev_per_atom": 0.104, "refractive_index": 5.261, "tauc_gap_ev": 0.373, "bulk_modulus_gpa": null, "shear_modulus_gpa": null, "hse06_gap_between_levels_at_gamma_ev": 0.646, "failures": ["It gave no response to a field. As VASP had left it, its gap in r²SCAN is under 0.25 eV, which is too narrow for a finite field."], "structure_from_the_learned_potential": {"cubic_cell_side_angstrom": 14.556, "positions_angstrom": {"Ge": [[4.81, 2.114, 2.394], [8.652, 5.129, 5.815], [5.09, 10.361, 5.709], [3.8, 7.435, 10.184], [3.137, 9.843, 9.782], [8.983, 10.87, 4.848], [8.088, 8.927, 0.163], [0.298, 5.08, 13.208], [0.846, 11.427, 12.614], [9.573, 8.467, 11.42], [5.034, 4.221, 5.566], [2.684, 3.172, 1.19], [11.834, 13.154, 3.284], [11.361, 11.459, 13.883], [8.81, 3.773, 1.801], [5.525, 7.83, 5.589], [11.525, 13.744, 12.845], [11.82, 1.096, 3.284], [10.241, 1.694, 5.113], [6.727, 14.138, 5.638], [9.225, 9.117, 6.57], [3.945, 4.73, 7.701], [4.528, 6.125, 3.919], [12.75, 7.738, 4.578], [4.389, 0.141, 6.358], [10.784, 12.446, 5.393], [14.109, 1.843, 3.982], [6.775, 7.432, 13.013], [7.652, 7.21, 6.72], [14.548, 4.192, 4.769], [11.488, 11.281, 9.148], [11.824, 9.26, 10.612], [6.727, 11.874, 4.622], [1.883, 5.753, 4.342], [7.181, 3.217, 6.119], [1.929, 13.598, 2.794], [7.78, 13.982, 13.306], [12.43, 9.353, 2.755], [5.913, 12.55, 2.361], [7.268, 6.651, 9.102], [2.715, 8.662, 13.534], [10.417, 12.105, 1.548], [11.636, 8.66, 6.573], [9.781, 5.057, 14.395], [10.28, 14.401, 6.733], [10.725, 2.187, 1.283], [4.172, 14.291, 1.837], [3.106, 10.646, 12.12]], "Sb": [[12.797, 11.115, 6.516], [13.665, 7.984, 0.798], [11.043, 3.99, 6.404], [7.589, 2.193, 8.606], [9.193, 5.97, 3.337], [12.207, 0.434, 8.478], [5.222, 11.987, 13.011], [3.762, 14.378, 13.764], [9.755, 9.736, 2.549], [0.471, 7.378, 7.993], [1.629, 9.25, 1.391], [2.436, 12.865, 6.983], [7.994, 13.962, 7.97], [13.504, 9.484, 12.805], [6.333, 3.918, 0.608], [2.058, 2.851, 8.008], [1.011, 2.372, 10.716], [14.394, 12.985, 10.734], [12.267, 7.312, 8.777], [13.864, 11.418, 3.675], [0.722, 8.079, 5.178], [7.725, 1.635, 4.09]], "Te": [[2.367, 13.942, 10.043], [0.806, 10.266, 8.75], [13.693, 4.492, 10.84], [12.126, 3.852, 14.364], [6.729, 6.634, 2.118], [14.555, 0.101, 5.873], [0.972, 7.468, 11.947], [14.215, 4.325, 7.364], [0.699, 1.368, 1.642], [9.855, 1.171, 13.401], [8.969, 10.353, 8.845], [9.57, 5.92, 9.979], [8.951, 10.902, 12.88], [2.611, 3.511, 12.942], [7.748, 4.866, 12.61], [4.413, 6.731, 13.962], [6.246, 8.597, 10.626], [1.466, 5.52, 1.715], [3.466, 2.196, 4.8], [5.985, 1.493, 13.183], [10.684, 2.776, 9.063], [0.762, 11.96, 0.698], [5.337, 10.501, 0.849], [2.931, 11.255, 4.528], [10.491, 13.527, 10.408], [12.352, 5.27, 3.705], [4.763, 1.292, 8.674], [13.794, 0.399, 12.716], [10.435, 7.567, 14.011], [3.664, 7.345, 7.432], [8.185, 13.672, 1.468], [4.797, 11.383, 8.226], [5.598, 4.712, 9.726]]}}, "structure_relaxed_by_dft": {"cubic_cell_side_angstrom": 14.545, "positions_angstrom": {"Ge": [[5.039, 2.102, 1.272], [8.721, 5.164, 5.913], [5.206, 10.292, 5.778], [3.786, 7.409, 10.181], [3.172, 9.802, 9.701], [9.055, 10.858, 4.788], [8.071, 8.991, 0.254], [0.092, 5.19, 13.156], [0.687, 11.352, 12.483], [9.397, 8.302, 11.431], [5.01, 4.053, 5.658], [2.666, 3.146, 0.901], [11.898, 13.227, 3.23], [11.271, 11.531, 13.756], [8.751, 4.051, 2.211], [5.6, 7.721, 5.555], [11.473, 13.804, 12.764], [11.872, 1.188, 3.185], [10.314, 1.656, 5.075], [6.808, 14.111, 5.668], [9.296, 9.062, 6.473], [3.947, 4.611, 7.782], [4.641, 5.861, 3.943], [12.828, 7.672, 4.405], [4.499, 0.168, 6.347], [10.851, 12.443, 5.335], [14.208, 1.811, 3.915], [6.633, 7.403, 13.191], [7.699, 7.189, 6.855], [0.192, 4.131, 4.735], [11.508, 11.165, 8.966], [11.596, 9.101, 10.409], [6.801, 11.859, 4.651], [2.043, 5.743, 4.215], [7.235, 3.239, 6.182], [1.9, 13.664, 3.057], [7.583, 13.793, 13.285], [12.449, 9.378, 2.639], [6.011, 12.538, 2.386], [7.249, 6.555, 9.236], [2.576, 8.638, 13.381], [10.488, 12.238, 1.468], [11.717, 8.633, 6.4], [9.609, 5.103, 0.093], [10.33, 14.376, 6.726], [10.331, 2.07, 1.294], [4.228, 14.307, 2.04], [2.996, 10.648, 12.009]], "Sb": [[12.911, 11.065, 6.326], [13.549, 8.006, 0.615], [11.08, 3.951, 6.35], [7.627, 2.199, 8.663], [9.382, 6.282, 3.585], [12.196, 0.466, 8.548], [5.106, 11.872, 13.058], [3.458, 14.038, 13.97], [9.821, 9.872, 2.433], [0.434, 7.339, 7.932], [1.494, 9.302, 1.227], [2.618, 12.879, 7.091], [8.041, 13.986, 7.991], [13.312, 9.468, 12.654], [6.156, 4.617, 1.484], [2.062, 2.733, 8.067], [1.024, 2.444, 10.827], [14.413, 13.02, 10.608], [12.185, 7.162, 8.579], [13.901, 11.451, 3.533], [0.824, 8.036, 5.094], [7.777, 1.64, 4.181]], "Te": [[2.466, 13.913, 10.208], [0.843, 10.27, 8.669], [13.478, 4.368, 10.867], [11.819, 3.756, 14.422], [7.063, 7.653, 2.64], [0.445, 14.371, 5.55], [0.83, 7.459, 11.779], [14.319, 4.292, 7.311], [0.762, 1.293, 1.524], [9.609, 1.069, 13.057], [8.957, 10.29, 8.743], [9.319, 5.699, 10.496], [8.869, 11.178, 12.715], [2.603, 3.921, 12.791], [7.349, 4.712, 13.192], [4.282, 6.862, 14.227], [6.242, 8.512, 10.728], [1.526, 5.48, 1.624], [3.587, 2.062, 4.733], [5.479, 1.437, 13.259], [10.709, 2.808, 9.031], [0.808, 11.995, 0.481], [5.318, 10.473, 0.956], [2.992, 11.147, 4.692], [10.569, 13.361, 10.292], [12.551, 5.183, 3.558], [4.845, 1.232, 8.722], [13.744, 0.465, 12.587], [10.37, 7.52, 13.947], [3.701, 7.247, 7.481], [8.21, 13.722, 1.41], [4.957, 11.338, 8.29], [5.535, 4.675, 9.851]]}}, "structure_as_vasp_had_left_it": {"cubic_cell_side_angstrom": 14.551, "positions_angstrom": {"Ge": [[4.992, 2.008, 2.288], [8.683, 5.157, 5.804], [5.176, 10.297, 5.802], [3.811, 7.443, 10.168], [3.185, 9.855, 9.725], [9.065, 10.846, 4.81], [8.134, 9.024, 0.092], [0.171, 5.208, 13.141], [0.795, 11.387, 12.586], [9.426, 8.421, 11.449], [4.928, 4.115, 5.627], [2.737, 3.034, 0.974], [11.889, 13.161, 3.224], [11.309, 11.525, 13.762], [8.725, 3.901, 2.062], [5.548, 7.722, 5.562], [11.503, 13.837, 12.82], [11.884, 1.117, 3.237], [10.223, 1.637, 5.016], [6.759, 14.091, 5.645], [9.288, 9.069, 6.511], [3.872, 4.66, 7.764], [4.552, 5.908, 3.887], [12.77, 7.634, 4.439], [4.443, 0.119, 6.355], [10.862, 12.433, 5.35], [14.22, 1.711, 4.058], [6.618, 7.506, 13.081], [7.69, 7.186, 6.792], [0.154, 4.109, 4.746], [11.535, 11.265, 8.979], [11.639, 9.199, 10.44], [6.798, 11.814, 4.661], [1.98, 5.762, 4.221], [7.155, 3.268, 6.125], [1.984, 13.515, 2.991], [7.569, 14.087, 13.352], [12.419, 9.325, 2.655], [6.058, 12.441, 2.369], [7.276, 6.565, 9.165], [2.633, 8.631, 13.406], [10.466, 12.159, 1.472], [11.697, 8.62, 6.442], [9.713, 5.071, 14.548], [10.318, 14.386, 6.702], [10.544, 2.135, 1.309], [4.267, 14.139, 2.053], [3.088, 10.677, 12.058]], "Sb": [[12.912, 11.043, 6.352], [13.575, 7.96, 0.627], [11.026, 3.916, 6.288], [7.578, 2.227, 8.611], [9.427, 6.124, 3.421], [12.229, 0.482, 8.49], [5.208, 12.025, 12.954], [3.7, 14.284, 13.99], [9.784, 9.787, 2.461], [0.415, 7.392, 7.943], [1.566, 9.176, 1.288], [2.511, 12.885, 7.171], [8.021, 14.005, 7.975], [13.374, 9.524, 12.701], [6.158, 4.657, 1.28], [1.942, 2.83, 8.054], [0.604, 2.42, 10.675], [14.443, 13.069, 10.758], [12.181, 7.196, 8.658], [13.886, 11.39, 3.541], [0.76, 8.061, 5.09], [7.643, 1.646, 4.118]], "Te": [[2.456, 14.032, 10.24], [0.821, 10.343, 8.756], [13.256, 4.532, 10.969], [12.052, 3.824, 14.526], [7.079, 7.295, 2.211], [0.235, 14.327, 5.828], [0.89, 7.496, 11.766], [14.231, 4.413, 7.305], [0.786, 1.226, 1.691], [9.737, 1.193, 13.227], [8.987, 10.338, 8.762], [9.36, 5.724, 10.382], [8.932, 11.108, 12.676], [2.413, 3.63, 12.557], [7.432, 4.905, 13.005], [4.265, 6.653, 13.927], [6.279, 8.567, 10.621], [1.539, 5.418, 1.603], [3.534, 2.046, 4.695], [5.779, 1.606, 13.502], [10.707, 2.829, 8.991], [0.846, 11.913, 0.647], [5.453, 10.476, 0.753], [2.943, 11.143, 4.753], [10.575, 13.478, 10.328], [12.549, 5.163, 3.518], [4.796, 1.308, 8.662], [13.837, 0.384, 12.898], [10.482, 7.512, 13.908], [3.665, 7.306, 7.442], [8.247, 13.727, 1.48], [4.981, 11.369, 8.304], [5.528, 4.712, 9.788]]}}, "notes_on_the_results": {"why_null": "Values of youngs_modulus_gpa, bulk_modulus_gpa and shear_modulus_gpa that aren't known to be sound are left out."}, "run_times": ["melt and quench on a learned NEP in LAMMPS, and an anneal on PET-MAD-S 1.6, 6 runs (97 to 103 atoms): 1,006 to 2,099 s each on 4 vCPUs (AMD EPYC).", "r²SCAN+rVV10 relaxation in our DFT code, 6 runs (97 to 103 atoms): 60 to 182 s each on 8 vCPUs (AMD EPYC).", "r²SCAN optical spectrum and HSE06 levels in our DFT code, 6 runs (97 to 103 atoms): 114 to 149 s each on 16 vCPUs (AMD EPYC, Intel Xeon)."]}